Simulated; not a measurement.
{"formula": "CoAl6Si2", "space_group": "P-62m", "property": "Bader charges", "method": {"name": "r²SCAN, with Bader's analysis of the density", "program": "our DFT code", "known_error": "In our tests on over 100 crystals, our DFT code's and VASP's mean charges of an element differed by 0.01 e in the median, and by about 0.3 e at most, in perchlorates, where our DFT code's match a calculation with all the electrons."}, "notes": ["Sites are numbered by element in the order of the structure's list, and are given only where an element's atoms differ by 0.05 e or more.", "A Bader charge is not an oxidation state: in a salt it's usually smaller, and in an alloy it also counts how the atoms share the space.", "Our own script averages the atoms' charges, and gives any maximum of the density on a bond between two like atoms of a non-metal or metalloid to those atoms.", "Electrons between the atoms, as in an electride, count as an atom's unless the density has a maximum there.", "The remaining notes are on the crystal's structure and ground state.", "r²SCAN puts the magnetic metals Cr, Fe and Co too low in energy beside many of their compounds, so one that has been made can seem unstable, most of all where that element is among its competing phases."], "structure": {"cell": {"a": 6.548, "c": 3.662}, "sites": [["Co", "1a", 0, 0, 0], ["Al", "3f", 0.3744, 0, 0], ["Al", "3g", 0.755, 0, 0.5], ["Si", "2d", "1/3", "2/3", 0.5]], "relaxed_in": "r²SCAN", "starting_structure": "a calculated one from the Alexandria database"}, "values": {"mean_charges_e": {"Co": -4.53, "Al": 1.61, "Si": -2.56}, "charges_of_unlike_sites_e": {"Al1": 1.43, "Al2": 1.79}, "mean_basin_volumes_Å3": {"Co": 29.9, "Al": 8.3, "Si": 28.2}}, "ground_state": {"method": "r²SCAN", "program": "our DFT code", "energy_above_hull_meV_per_atom": 73, "magnetic_order": "none"}, "run_times": {"this_property": ["Our DFT code, r²SCAN single point with Bader charges (9 atoms, 896 k-points): 34 s on 4 vCPUs (AMD EPYC)."]}}